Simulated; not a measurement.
{"formula": "CaMn2B6", "space_group": "Immm", "property": "magnetic ground state among collinear orders", "method": {"name": "r²SCAN", "program": "dft", "known_error": "On metals of V to Ni other than oxides and halides in our tests, it told rightly whether a magnet has a net moment or is an antiferromagnet in 82 of 96, made strong magnets' net moments 14% too large on average, and gave moments to 13 of 22 that have no magnetic order. Its competing phases and elements may have used any of our builds. Put on one zero, their energies agreed within 0.13 meV per atom in nine of ten, but about one magnetic run in fifty ended in another state."}, "notes": ["The moments are spins alone, and a site's is that within a sphere whose radius is about 0.4 of its atom's shortest bond.", "A label such as B1 counts that element's sites, in the structure's order.", "Plain r²SCAN's moments in the antiferromagnetic metals that we tested were about right where the measured ones are large, but 1 to 2 μB too high where those are about 2 μB or less. Plain r²SCAN also gives moments, small or large, to many metals that have no magnetic order."], "caution": "Some of these results are doubtful; see the notes after them.", "structure": {"cell": {"a": 3.066, "b": 6.56, "c": 8.244}, "sites": [["Ca", "2a", 0, 0, 0], ["Mn", "4j", 0.5, 0, 0.3417], ["B", "4h", 0, 0.1368, 0.5], ["B", "8l", 0, 0.2327, 0.3024]], "relaxed_in": "r²SCAN", "starting_structure": "a calculated one from the Open Quantum Materials Database"}, "values": {"magnetic_order": "antiferromagnetic", "kind_of_order_is_decided_in_this_method": true, "net_moment_μB_per_formula_unit": 0.0, "site_moments_μB": {"Mn": [2.09, -2.09], "B1": [0.05, -0.05]}, "list_of_orders": [{"order": "the ground state's order (spins opposed in none of the Mn–Mn pairs at 2.60 Å, none at 3.08 Å and all at 3.92 Å)", "energy_meV_per_magnetic_atom": -91}, {"order": "spins opposed in none of the Mn–Mn pairs at 2.60 Å, none at 3.08 Å and half at 3.92 Å", "energy_meV_per_magnetic_atom": -25}, {"order": "parallel spins", "energy_meV_per_magnetic_atom": 0}, {"order": "spins opposed in all of the Mn–Mn pairs at 2.60 Å, none at 3.08 Å and all at 3.92 Å", "energy_meV_per_magnetic_atom": 48}]}, "ground_state": {"method": "r²SCAN", "program": "dft", "energy_above_hull_meV_per_atom": 11}, "notes_on_the_results": {"notes": ["By their coarse meshes of k-points, the list's energies can be several meV off.", "Spins are parallel out to 3.07 Å, and opposed in all of the Mn–Mn pairs at 3.92 Å and in none at 4.03 Å. The spins form alternating (010) layers, 3.3 Å apart.", "This is the lowest state found from 16 collinear starts. The list's distances and energies, per Mn, are from rougher runs with fewer k-points, on the structure relaxed from parallel spins. With the two compared states relaxed and with the full k-points, this state lies 96 meV per Mn below parallel spins. The list leaves out further states, from +54 up."]}}